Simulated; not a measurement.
{"formula": "TiAu", "space_group": "Pmma", "property": "pair of antisites", "of": {"defect": "Au and Ti on each other's sites", "charge": 0}, "method": {"name": "r²SCAN supercell, relaxed in a fixed cell", "program": "dft", "known_error": "It wasn't checked against measurement; in seven tests a larger cell changed it by up to 0.34 eV, and may change it by more where the two atoms aren't neighbours or leave their sites."}, "notes": ["Two nearby atoms of unlike elements, from among Au and Ti, were exchanged in an antiferromagnetic supercell of 64 atoms that repeats every 11.0 Å, and all atoms were relaxed in the fixed cell.", "The values leave out spin–orbit coupling.", "The remaining notes are on the crystal's structure and ground state.", "r²SCAN can give a metal moments that are too large, or that the real one lacks, and can choose the wrong order."], "values": {"energy_to_exchange_two_nearby_atoms_eV": 1.55}, "structure": {"cell": {"a": 4.612, "b": 2.971, "c": 4.921}, "sites": [["Ti", "2e", 0.25, 0, 0.18], ["Au", "2f", 0.25, 0.5, 0.6759]], "relaxed_in": "r²SCAN", "starting_structure": "a calculated one from the Materials Project"}, "ground_state": {"method": "r²SCAN", "program": "dft", "energy_above_hull_meV_per_atom": 0, "magnetic_order": "antiferromagnetic"}, "notes_on_the_results": {"notes": ["The cheapest pair is Au–Ti (2.83 Å), whose exchange takes 1.55 eV.", "The mean distance to the atoms that were nearest to each site goes from 2.88 to 2.90 Å with Ti on Au's site (7 Ti and 5 Au, which end at 2.75 to 3.01 Å) and from 2.88 to 2.89 Å with Au on Ti's site (5 Ti and 7 Au, which end at 2.75 to 2.98 Å).", "The exchanged atoms' moments: Ti −1.2 μB, against −1.0 on its own site. Each is counted in a sphere whose size follows the atom's shortest bond, so part of a change can come from that. It has a net moment of 0.30 μB.", "A learned potential (PET-OMat) gave DFT its first guesses, and found no other low minimum by pushing the atoms around this pair, leaving aside any in which it goes back. Also relaxed: Au–Ti (2.86 Å), 0.06 eV higher; Au–Ti (2.89 Å), 0.12 eV higher."]}, "run_times": {"this_property": ["The learned potential PET-OMat, relaxations of a supercell with an antisite pair (64 atoms, 3 defect positions): 20 s on 16 vCPUs (Intel Xeon).", "r²SCAN relaxation in a fixed cell, 4 runs (64 atoms, 16 k-points, spin-polarised): from 3.0 min (4 steps) to 4.1 min (5 steps) on 16 vCPUs (AMD EPYC), summing to 14 min.", "r²SCAN single point, 4 runs (spin-polarised): from 20 s (8 atoms, 1,512 k-points) to 3.5 min (64 atoms, 16 k-points) on 16 vCPUs, summing to 9.0 min.", "r²SCAN single point (8 atoms, 128 k-points, spin-polarised): 10 s on 4 vCPUs (AMD EPYC).", "r²SCAN single point, 3 runs (64 atoms, 189 k-points, spin-polarised): 7.4 to 13 min each on 32 vCPUs, summing to 29 min.", "Together these used 22 vCPU-hours.", "Its runs, timed or not, include those on the perfect crystal."]}}